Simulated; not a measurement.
{"formula": "La2Rh3CuSi4", "space_group": "P-4m2", "property": "relaxed structure and formation energy", "method": {"name": "r²SCAN", "program": "dft", "known_error": "On alloys and other crystals with few anions or none in our tests, it missed measured formation enthalpies by 0.05 eV per atom and volumes by 1.5% on average. Its competing phases and elements may have used any of our builds. Put on one zero, their energies agreed within 0.13 meV per atom in nine of ten, but about one magnetic run in fifty ended in another state."}, "notes": ["A learned potential took the relaxation's first steps, and DFT finished it. No distortion of lower symmetry was looked for, except any that an order of spins or orbitals brings, so the crystal may be unstable against one.", "The hull is built from a list of measured and predicted phases of these elements, in the same method. Most of those were relaxed by a learned potential and then loosely by DFT, which in a few left the potential's cell as it was.", "In our tests the cohesive energies of 22 transition metals missed by 0.4 eV per atom on average, and a compound carries its elements' errors in proportion.", "The states at the Fermi level are averaged over about 0.1 eV.", "A label such as Rh1 counts that element's sites, in the structure's order.", "The formation energy is relative to double hcp La, fcc Rh, fcc Cu and diamond Si.", "Our list of phases has no other structure of this formula, so none was compared."], "structure": {"cell": {"a": 4.233, "c": 9.803}, "sites": [["La", "2g", 0, 0.5, 0.2516], ["Rh", "1a", 0, 0, 0], ["Rh", "2g", 0, 0.5, 0.6235], ["Cu", "1b", 0.5, 0.5, 0], ["Si", "1c", 0.5, 0.5, 0.5], ["Si", "1d", 0, 0, 0.5], ["Si", "2g", 0, 0.5, 0.8731]], "relaxed_in": "r²SCAN", "before_relaxation": {"source": "a calculated one from the Alexandria database", "space_group": "P-4m2", "cell": {"a": 4.25, "c": 9.86}, "sites": [["La", "2g", 0, 0.5, 0.2534], ["Rh", "1a", 0, 0, 0], ["Rh", "2g", 0, 0.5, 0.6243], ["Cu", "1b", 0.5, 0.5, 0], ["Si", "1c", 0.5, 0.5, 0.5], ["Si", "1d", 0, 0, 0.5], ["Si", "2g", 0, 0.5, 0.8727]]}}, "values": {"formation_energy_eV_per_atom": -0.913, "energy_above_hull_meV_per_atom": 88, "cohesive_energy_eV_per_atom": 5.59, "band_gap_eV": 0.0, "states_at_fermi_level_per_eV_per_atom": 0.67, "unenhanced_sommerfeld_coefficient_mJ_per_K2_per_mol_of_atoms": 1.59, "density_g_per_cm3": 7.21, "volume_Å3_per_atom": 17.56, "magnetic_order": "none", "dimensions_of_bonding": 3, "is_polar": false, "nearest_neighbours_Å": {"Rh–Si": 2.44, "Cu–Si": 2.45, "La–Si": 3.23}, "neighbours": {"La": "8 Si at 3.23 Å, 6 Rh (4 at 3.23 and 2 at 3.25 Å) and 2 Cu at 3.25 Å [1 more Si at 3.71 Å]", "Rh1": "4 Si at 2.45 Å, 4 Cu at 2.99 Å and 4 La at 3.25 Å", "Rh2": "5 Si (4 at 2.44 and 1 at 2.45 Å) and 4 La at 3.23 Å", "Cu": "4 Si at 2.45 Å, 4 Rh at 2.99 Å and 4 La at 3.25 Å", "Si1 and Si2": "4 Rh at 2.44 Å, 4 Si at 2.99 Å and 4 La at 3.23 Å", "Si3": "3 Rh at 2.45 Å, 2 Cu at 2.45 Å and 4 La at 3.23 Å [1 more La at 3.71 Å]"}, "shortest_distances_of_other_pairs_Å": {"Rh–Rh": 3.85}, "lowest_mixture_of_other_formulas": [{"formula": "LaRh2Si2", "space_group": "I4/mmm", "share_of_atoms": 0.75, "formation_energy_eV_per_atom": -1.129, "structure_is_from": "the Materials Project"}, {"formula": "LaCu2Si2", "space_group": "I4/mmm", "share_of_atoms": 0.25, "formation_energy_eV_per_atom": -0.615, "structure_is_from": "the Materials Project"}], "energy_above_that_mixture_meV_per_atom": 88}, "notes_on_the_results": {"notes": ["No lower state came from starting with parallel or opposed spins."]}, "run_times": {"relaxation_and_ground_state": ["The learned potential PET-MAD, first guess at the structure, which DFT may not use (10 atoms): 10 s on 4 vCPUs (AMD EPYC).", "r²SCAN single point, 9 runs: from 10 s (10 atoms, 196 k-points, light settings) to 47 s (20 atoms, 98 k-points, spin-polarised, light settings) on 4 vCPUs (AMD EPYC), summing to 3.1 min.", "r²SCAN single point, 2 runs (20 atoms, spin-polarised, light settings): 17 s (100 k-points) and 22 s (128 k-points) on 16 vCPUs (AMD EPYC).", "r²SCAN relaxation (10 atoms, 256 k-points, 5 steps): 12 s on 16 vCPUs (AMD EPYC).", "r²SCAN single point with band energies (10 atoms, 256 k-points, bands at 126 k-points): 11 s on 16 vCPUs (AMD EPYC).", "Together these used 30 vCPU-minutes."]}}